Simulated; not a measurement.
{"formula": "Li2AgSn", "space_group": "F-43m", "property": "surface energy and work function", "of": {"face": "(1 1 1)", "terminations": ["Li, with Sn at 0.94 Å beneath it as cut", "Li, with Ag at 0.94 Å beneath it as cut"]}, "method": {"name": "r²SCAN on a slab", "program": "dft", "known_error": "In our r²SCAN tests, work functions were 0.2 eV too low on average and up to 0.7 (37 faces of 16 crystals), and five elements' mean surface energies within 21% of measurement; compounds' are untested."}, "notes": ["The surface stress is rough: in our test on one face of a metal, it went from 0.8 to 1.9 N/m with the mesh and the thickness.", "The cut breaks 21.6 Li–Ag (2.83 to 3.27 Å), 21.6 Li–Sn (2.83 to 3.27 Å), 16.2 Li–Li (2.83 Å) and 5.4 Ag–Sn (2.83 Å) bonds per nm², for the two new faces together.", "The slab's two sides differ, so its energy and stress are their means, and any pair of numbers is in the order of the terminations.", "The slab is bare and stoichiometric. A learned potential (PET-OMat) chose its cut and starting positions, from which r²SCAN relaxed it, with its middle held. A reconstruction may have been missed, and no other thickness was tried.", "The values leave out spin–orbit coupling."], "values": {"mean_surface_energy_J_per_m2": 0.62, "work_function_eV": [3.04, 2.87], "mean_tensile_surface_stress_averaged_over_directions_N_per_m": -0.2, "outer_atoms_move_out_from_slab_middle_A": [{"Li": -0.09}, {"Li": -0.24}]}, "structure": {"cell": {"a": 6.543}, "sites": [["Li", "4a", 0, 0, 0], ["Li", "4c", 0.25, 0.25, 0.25], ["Ag", "4b", 0.5, 0.5, 0.5], ["Sn", "4d", 0.75, 0.75, 0.75]], "relaxed_in": "r²SCAN", "starting_structure": "a measured one from the Crystallography Open Database", "slab": {"atoms": 16, "thickness_A": 15.1, "surface_cell": {"a": 4.63, "b": 4.63, "gamma": 120.0}}}, "ground_state": {"method": "r²SCAN", "program": "dft", "energy_above_hull_meV_per_atom": 0, "magnetic_order": "none"}, "notes_on_the_results": {"notes": ["Another cut of this face gives 0.75 J/m², as the mean of its two sides."]}, "run_times": {"this_property": ["The learned potential PET-OMat, first guess at the structure, which DFT may not use (4 atoms): 8 s on 4 vCPUs (Intel Xeon).", "The learned potential PET-OMat, screening and relaxations of candidate slabs, 3 runs (at most 112 atoms): from 17 s (1 face) to 59 s (8 faces) on 16 vCPUs, summing to 2.2 min.", "r²SCAN relaxation in a fixed cell (16 atoms, 64 k-points, cell with vacuum, 4 steps): 17 s on 4 vCPUs (AMD EPYC 9R45).", "r²SCAN relaxation in a fixed cell, 4 runs (cell with vacuum): from 36 s (32 atoms, 40 k-points, 4 steps) to 81 s (40 atoms, 36 k-points, 4 steps) on 16 vCPUs, summing to 3.6 min.", "r²SCAN single point, 7 runs: from 30 s (16 atoms, 144 k-points, cell with vacuum) to 2.2 min (8 atoms, 1,620 k-points) on 4 vCPUs, summing to 9.7 min.", "r²SCAN single point, 3 runs (cell with vacuum): from 39 s (20 atoms, 144 k-points) to 86 s (40 atoms, 81 k-points) on 16 vCPUs (Intel Xeon), summing to 2.8 min.", "Together these used 3.0 vCPU-hours.", "These runs were for 5 cuts of its faces together."]}}